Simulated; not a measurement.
{"formula": "Fe6GaAl5", "space_group": "Cmmm", "property": "magnetic moments under pressure", "method": {"name": "r²SCAN, from cells of slightly less and more volume with the shape and atoms relaxed, at 0 K", "program": "dft", "known_error": "In our tests of r²SCAN on three strongly magnetic metals, the net moment's fall with pressure was within 12% of the measured one in two of them, but three times too small in YFe₂, and in 29 crystals whose d ln m/d ln V was 1 or more, another meta-GGA found no magnetic order in half, and typically differed by a factor of two in the rest."}, "notes": ["The remaining notes are on the crystal's structure and ground state.", "r²SCAN can give a metal moments that are too large, or that the real one lacks, and can choose the wrong order."], "caution": "The crystal's structure or ground state is in some doubt; see the notes after the results.", "structure": {"cell": {"a": 3.703, "b": 11.1, "c": 7.463}, "sites": [["Fe", "4k", 0, 0, 0.2507], ["Fe", "8n", 0, 0.3328, 0.2502], ["Ga", "2b", 0.5, 0, 0], ["Al", "2c", 0.5, 0, 0.5], ["Al", "4i", 0, 0.1657, 0], ["Al", "4j", 0, 0.1664, 0.5]], "relaxed_in": "r²SCAN", "starting_structure": "a calculated one from the Alexandria database"}, "values": {"log_moment_slope_with_log_volume": 0.84, "hydrostatic_bulk_modulus_GPa": 140}, "ground_state": {"method": "r²SCAN", "program": "dft", "energy_above_hull_meV_per_atom": 0, "magnetic_order": "antiferromagnetic"}, "notes_on_the_results": {"notes": ["With 2% less and more volume (steps of 0.02 in ln V), and the shape and atoms relaxed, in the same magnetic order, the pressure changes by +2.92 and −2.68 GPa, which is a bulk modulus of 140 GPa. Each 1% of volume changes a by 0.31%, b by 0.30% and c by 0.39%.", "The integral of the spin density's size, which is 1.37 μB per atom, changes by −1.71% when squeezed and by +1.67% when stretched, so d ln m/d ln V is 0.84.", "The remaining notes are on the crystal's structure and ground state.", "The crystal's relaxation moved far from the starting structure."]}, "run_times": {"this_property": ["r²SCAN relaxation in a fixed cell, 6 runs (12 atoms, 600 k-points, spin-polarised): from 34 s (1 step) to 62 s (3 steps) on 16 vCPUs (AMD EPYC), summing to 4.9 min."]}}